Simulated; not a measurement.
{"material": "amorphous B₇₅N₁₅Si₁₀ at 2.677 g/cm³", "nominal_atomic_percent": {"B": 75.0, "N": 15.0, "Si": 10.0}, "how_its_cells_were_made": "Learned potentials (NEPs) cooled 6 melts of about 100 atoms (starting temperature 3200 to 3800 K) at 7 to 33 K/ps, at the stated density. Of several coolings of each, the amorphous one of lowest energy was annealed by the learned potential PET-MAD. The amorphous ones were 6 from NEP89. VASP, in r²SCAN+rVV10 without spin, then relaxed each glass's atoms at 0 K. Springs hindered gas molecules from forming while it was hot. The density is an input. So fast a quench leaves far more dangling bonds than a real film has, and the composition may really crystallise or unmix.", "cell": "Number 3 of 6. One cell's values scatter about the glass's.", "atoms_in_the_cell": {"B": 75, "N": 15, "Si": 10}, "structure": {"method": "A learned potential's quench, last relaxed in r²SCAN+rVV10 by our DFT code.", "cubic_cell_side_angstrom": 9.312, "positions_angstrom": {"B": [[5.63, 6.31, 9.1], [0.72, 3.02, 5.83], [3.99, 6.43, 0.73], [1.85, 4.53, 0.06], [7.46, 6.32, 5.77], [2.68, 0.03, 4.1], [2.59, 7.99, 2.94], [1.21, 5.11, 1.53], [0.75, 3.46, 1.05], [4.88, 9.2, 1.57], [0.92, 7.98, 6.08], [6.48, 8.52, 1.43], [3.58, 7.98, 1.59], [0.44, 6.73, 1.61], [1.21, 0.25, 4.99], [5.1, 4.1, 5.17], [2.96, 7.65, 9.23], [4.96, 5.53, 6.09], [0.65, 0.51, 1.82], [2.54, 4.96, 2.81], [7.5, 5.67, 1.95], [8.32, 4.92, 5.97], [6.76, 7.7, 9.22], [2.36, 6.4, 3.75], [4.54, 2.39, 5.11], [5.36, 4.13, 2.22], [3.06, 3.05, 4.87], [5.34, 1.44, 3.93], [6.2, 4.41, 3.65], [7.5, 0.8, 8.08], [3.69, 9.17, 0.34], [3.38, 7.67, 4.49], [2.6, 3.13, 3.27], [6.27, 6.81, 1.31], [4.18, 6.66, 8.28], [0.29, 2.2, 8.13], [0.2, 4.54, 4.74], [0.8, 6.24, 4.48], [6.57, 4.94, 8.69], [5.55, 9.1, 9.24], [3.68, 3.89, 2.06], [6.09, 5.08, 1.07], [1.23, 9.0, 3.18], [4.0, 8.47, 8.1], [5.01, 7.32, 3.99], [3.56, 1.49, 3.74], [8.2, 5.43, 8.64], [6.18, 2.76, 4.71], [1.49, 2.19, 1.95], [5.2, 5.74, 4.47], [8.29, 7.17, 8.67], [8.75, 5.86, 0.77], [2.97, 5.14, 1.12], [2.16, 6.77, 5.54], [0.06, 4.72, 7.62], [5.59, 7.78, 7.92], [6.0, 6.98, 5.57], [1.02, 7.25, 3.02], [6.37, 8.5, 6.54], [4.7, 1.32, 2.39], [6.13, 2.49, 2.7], [3.47, 0.19, 6.86], [7.62, 4.53, 0.61], [5.22, 0.3, 7.17], [3.27, 2.2, 2.03], [2.55, 8.63, 5.74], [9.04, 8.02, 7.33], [7.64, 3.46, 6.61], [5.18, 7.65, 2.32], [4.94, 4.06, 7.13], [2.7, 2.4, 7.29], [4.81, 2.77, 1.4], [8.27, 5.67, 4.44], [4.18, 1.67, 6.55], [8.4, 6.17, 7.16]], "N": [[8.42, 1.57, 8.78], [6.02, 0.96, 8.35], [2.22, 3.36, 6.1], [7.85, 9.16, 6.94], [7.43, 5.23, 3.34], [4.1, 5.43, 7.29], [7.77, 9.19, 4.14], [7.24, 2.39, 5.66], [9.15, 3.23, 7.16], [6.29, 3.76, 7.78], [1.69, 1.88, 8.25], [4.12, 2.83, 7.62], [0.51, 1.52, 5.41], [1.46, 4.97, 8.08], [7.43, 2.01, 2.18]], "Si": [[2.43, 5.2, 6.71], [0.71, 3.78, 3.02], [0.9, 8.11, 0.18], [5.95, 8.93, 4.59], [5.4, 2.57, 8.81], [7.97, 0.37, 2.26], [9.1, 8.02, 4.38], [8.2, 1.02, 5.52], [8.27, 2.74, 0.85], [2.18, 1.13, 0.45]]}}, "density": {"method": "It's an input.", "g_per_cm3": 2.68}, "pressure": {"method": "The static pressure at that density, in r²SCAN+rVV10 by our DFT code.", "known_error": "It was within 1.5 GPa of VASP's in 19 films. It depends on the quench, and isn't a prediction of a deposited film's stress.", "gpa": 3.7}, "thermal_conductivity": {"method": "Calculated by the harmonic theory of Allen and Feldman, in r²SCAN+rVV10 without spin, by our plane-wave PAW DFT code. That relaxed the cell's atoms again at its volume, to 0.003 eV/Å, and found its force constants by perturbation theory, at 500 eV and the k-point (¼, ¼, ¼). They were interpolated to 4×4×4 wavevectors. The long-ranged forces of the Born charges are left out in this cell, where the filled and empty levels at that k-point, which may be a defect's, lie within 0.5 eV, and the levels there are smeared by 0.05 eV. A mode's diffusivity sums its couplings to the others by the heat flux, and we gave that sum's delta function a Gaussian's standard deviation of 2.1 meV, which is four spacings of the lower half of the modes. The modes have Bose–Einstein statistics, and the structure is frozen at every temperature. Anharmonicity, the long free paths of sound waves, any electrons' heat and a film's interfaces are left out.", "known_error": "It failed its check, and can read far too low. For 17 films of silicon nitride, silicon and carbon at room temperature, it gave a median 0.7 of the measured value, and 0.4 to 1.0 for eight in ten. It told them apart no better than one constant does. Hydrogenated silicon came out at a third of the measured value, and a bulk diamond-like carbon at under a tenth. Three carbon films read 0.8 to 1.5 at room temperature, and 0.4 to 0.9 at 100 K.", "cautions": ["Some of these results are doubtful; see the notes after them."], "at_300_k_w_per_m_k": 1.4, "along_x_y_and_z_at_300_k_w_per_m_k": [1.38, 1.4, 1.41], "by_temperature_w_per_m_k": {"100 K": 0.438, "150 K": 0.755, "200 K": 1.02, "250 K": 1.24, "300 K": 1.4, "400 K": 1.61, "500 K": 1.74, "600 K": 1.82}, "notes_on_the_results": {"cautions": ["In this cell, halving or doubling the Gaussian changes the value at 100 K by 26%."]}}, "run_times": ["r²SCAN+rVV10 relaxation, perturbation theory and Allen–Feldman sums in our DFT code (100 atoms): 304 s on 16 vCPUs (AMD EPYC)."]}